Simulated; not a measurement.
{"formula": "Cs2CePuSe4", "space_group": "P2/m", "property": "orbital make-up of the electronic states", "method": {"name": "r²SCAN+rVV10, with Löwdin's projections of the states", "program": "our DFT code", "known_error": "In our tests on 61 crystals, our DFT code and VASP agreed within 0.05 eV on a centre and 1 point on a share nine times in ten, but another choice of orbitals often changes a share by 10 to 60% of itself, and typically moves a centre by 0.1 eV, or by 0.3 for an early metal's d and 0.7 for a metal's p."}, "notes": ["Our DFT code projects the states on free atoms' orbitals, made orthogonal by Löwdin's method, and our own script averages over energy, so counts and shares are approximate.", "A shell's centre is the mean energy of the middle 80% of its filled states, over all its element's atoms, and its marks are the means around their 10% and 90% points. Its count includes its share of the bonds, so a formally empty shell has one too.", "Energies are from the valence-band top, and states are counted down to −12 eV, or −17 for Cs 5p, Ce 5d, Pu 6d and Se 4p. A shell may have gaps between its marks, so its centre is a mean and needn't be a level. Weight in a distant band can pull a mark far out, and the centre too.", "In reality the 5f states of Pu are much changed by spin–orbit coupling and by correlation, which are left out, so their figures are only a rough guide.", "The shares of the highest filled and the lowest empty state are means over any states that are degenerate with them. Those within 0.3 eV can differ, since a flatter band nearby can outweigh that state.", "The rest of the states lies in shells that aren't named, such as most elements' outer s, or in no orbital, as between the atoms. Most metals' empty p shells aren't projected on, so their neighbours' counts and shares take in part of that weight.", "The empty d shell of Cs isn't projected on, so the other atoms' shares take in part of that weight.", "The d shells of Ce and Pu are wide enough to take in part of the neighbours' states, so their weight in the filled states can be too high.", "These states are calculated without spin–orbit coupling, which would split Ce 4f, Cs 5p and Se 4p.", "The remaining notes are on the crystal's structure and ground state.", "r²SCAN leaves the 4f electron of trivalent Ce at the Fermi level, which can make an insulator a metal. A partly filled 4f shell has several states in r²SCAN, and a calculation can end in one that is up to 0.1 eV per atom above the lowest.", "A partly filled 5f shell has several states in r²SCAN, and a calculation can end in one that is up to 0.1 eV per atom above the lowest, with another gap and another ranking of the magnetic orders.", "r²SCAN puts the filled 5f levels of plutonium too high and the empty ones too low, so the real gap may be much wider than r²SCAN's.", "r²SCAN+rVV10 can choose the wrong magnetic order, or give one to a crystal that really has none."], "caution": "The crystal's structure or ground state is in some doubt; see the notes after the results.", "values": {"filled_shells": {"Cs 5p": {"electrons_per_atom": 6.0, "centre_eV": -9.48, "lower_mark_eV": -9.9, "upper_mark_eV": -9.3}, "Ce 5d": {"electrons_per_atom": 1.7, "centre_eV": null, "lower_mark_eV": null, "upper_mark_eV": -2.3}, "Ce 4f": {"electrons_per_atom": 1.2, "centre_eV": -0.22, "lower_mark_eV": -2.1, "upper_mark_eV": 0.0}, "Pu 6d": {"electrons_per_atom": 2.0, "centre_eV": null, "lower_mark_eV": null, "upper_mark_eV": -2.4}, "Pu 5f": {"electrons_per_atom": 5.3, "centre_eV": -1.1, "lower_mark_eV": -2.3, "upper_mark_eV": -0.5}, "Se 4p": {"electrons_per_atom": 4.8, "centre_eV": -2.66, "lower_mark_eV": -3.6, "upper_mark_eV": -1.9}}, "shares_within_0.3_eV_of_the_valence_band_top_percent": {"Ce 4f": 98, "Pu 5f": 1}, "shares_within_0.3_eV_of_the_conduction_band_bottom_percent": {"Pu 5f": 86, "Se 4p": 6, "Ce 4f": 3, "Ce 5d": 1, "Pu 6d": 1, "the rest": 2}, "shares_of_the_highest_filled_state_percent": {"Ce 4f": 99}, "shares_of_the_lowest_empty_state_percent": {"Pu 5f": 91, "Ce 5d": 3, "Se 4p": 2, "Pu 6d": 1, "Ce 4f": 1, "the rest": 1}}, "structure": {"cell": {"a": 7.589, "b": 4.364, "c": 8.673, "beta": 106.98}, "sites": [["Cs", "1a", 0, 0, 0], ["Cs", "1e", 0.5, 0.5, 0], ["Ce", "1f", 0, 0.5, 0.5], ["Pu", "1g", 0.5, 0, 0.5], ["Se", "2m", 0.2336, 0, 0.691], ["Se", "2n", 0.2738, 0.5, 0.3114]], "relaxed_in": "r²SCAN+rVV10", "starting_structure": "a calculated one from the Alexandria database"}, "ground_state": {"method": "r²SCAN+rVV10", "program": "our DFT code", "energy_above_hull_meV_per_atom": 2, "magnetic_order": "antiferromagnetic"}, "notes_on_the_results": {"notes": ["Part of Ce 5d lies far down, among the s bands, which pull its lower mark down to −11.5 eV, and can pull its centre too, which comes out at −3.68 eV, so neither is given as a value.", "Part of Pu 6d lies far down, among the s bands, which pull its lower mark down to −12.8 eV, and can pull its centre too, which comes out at −4.58 eV, so neither is given as a value.", "The highest energy at which Cs 5p holds most of the states is −9.22 eV, and the next band begins 4.90 eV above that.", "The remaining notes are on the crystal's structure and ground state.", "The ground state's moments on plutonium are the spins alone, without the orbital moments that spin–orbit coupling brings. The real moments on plutonium, and their order, may be quite different, or they may vanish.", "The ground state's band edges weren't searched for again with spin–orbit coupling, so its gap with that may be too wide."]}, "run_times": {"this_property": ["Our DFT code, r²SCAN+rVV10 single point with density of states, with its SCF unconverged (32 atoms, 48 k-points, 196-point k-mesh for the density of states, spin-polarised): 22 min on 16 vCPUs (Intel Xeon).", "Our DFT code, r²SCAN+rVV10 single point with density of states (32 atoms, 48 k-points, 196-point k-mesh for the density of states, spin-polarised): 38 min on 32 vCPUs (Intel Xeon).", "Together these used 26 vCPU-hours."]}}